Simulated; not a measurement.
{"material": "amorphous SiO₂/largely crystalline HfO₂ with an oxide layer of 50% Ho and 50% W", "family": "dipole layers between amorphous silica and largely crystalline hafnia", "design": {"dopant": "W", "codopant": "Ho", "share": 50}, "added_cations_1e14_per_cm2": {"Ho": 3.63, "W": 3.63}, "method": "Learned potentials made this structure. NEP89 quenched the two films, and PET-MAD relaxed them, and then, with every mass set to 25 u, melted the middle of the stack at 5000 K, held it at 3200 K for 4.5 ps, cooled it to 1400 K in 9 ps and then to 100 K, and relaxed it. r²SCAN in our DFT code at 500 eV (PAW, Γ point, dipole correction) then relaxed it for up to 12 steps, towards 0.12 eV/Å. Atoms tagged 0 stayed where the potentials put them, and those tagged 2 moved as one body. The undoped stacks' and crystalline oxides' values were calculated beforehand in our DFT code, with the same PAW files. A threshold shift is the vacuum step of a blank, which is the same stack with a layer of HfO₂, less this stack's. The learned potential is poor for open 4f shells, so it melted Y in place of Ho, and only the DFT relaxation tells the two apart. There Ho is trivalent, with its 4f electrons held in the core, so their levels are left out of the gap.", "check_against_measurements": "This method missed its check: for six elements, differences between mean shifts were 0.32 V off, where 0.25 was allowed and predicting no change gives 0.44. That supports a large change's direction, and not its size. The other quantities are unchecked. No measured shift was compared for Ho. No measured shift was compared for W.", "limits": "There is no silicon channel, gate metal or fixed charge, and the layer was put at the interface by hand. The potentials have no explicit long-range electrostatics. PET-MAD's energies favour large dipoles more than r²SCAN's do, so it probably exaggerates differences between layers. The slab's free faces can set its gap. The melt's height is fixed by an assumed volume for each oxide, which the added thickness mostly repeats.", "note": "This is one small glass. Its step scatters from glass to glass by 0.6 to 1.2 V, depending on the layer, so only the mean of many is a prediction. A state's shares are as our DFT code divides it among the atoms, and another division would give other shares.", "caution": "Some of these results are doubtful; see the notes after them.", "zero_of_the_shifts": "The blank only adds HfO₂ to HfO₂, which should shift nothing, yet its vacuum step lies 0.26 ± 0.05 V from that of the stack with no layer, for an unknown cause. So the zero of these shifts is unsure by about that much, and those from the blank were mostly more negative than the measured ones. This layer's mean shift is negative from the blank and positive from the stack with no layer, so the calculation doesn't show which way it moves a threshold.", "threshold_shift_of_all_cells_V": {"mean": -0.226, "standard_error": 0.082, "cells": 126, "mean_from_the_stack_with_no_layer": 0.037}, "r2SCAN": {"vacuum_step_hafnia_less_silica_eV": -1.432, "slab_gap_eV": 2.378, "highest_filled_state_shares": {"O": 0.95, "Si": 0.0, "Hf": 0.05, "W": 0.0, "Ho": 0.0}, "lowest_empty_state_shares": {"O": 0.39, "Si": 0.01, "Hf": 0.03, "W": 0.56, "Ho": 0.01}, "threshold_shift_V": -0.208, "largest_force_left_eV_per_angstrom": 0.419, "dopants": {"Ho": {"effective_coordination_number": 5.45, "oxygen_bond_angstrom": 2.252, "share_of_its_oxygens_on_Si": 0.1, "share_of_its_oxygens_on_Hf": 0.62}, "W": {"effective_coordination_number": 4.87, "oxygen_bond_angstrom": 1.861, "share_of_its_oxygens_on_Si": 0.24, "share_of_its_oxygens_on_Hf": 0.48}}, "Si_O_Si_bridges": 44, "oxygens_on_one_Si": 8, "O_O_bonds": 0}, "HSE06_on_that_structure": {"vacuum_step_hafnia_less_silica_eV": -1.542, "slab_gap_eV": 3.414}, "structure_from_the_learned_potentials": {"cell_angstrom": [10.5, 10.5, 30.0], "elements": "O O Si O Si O Si O O O O Si O Si O O Si O O O O O O Si O O O O Si O O O Si Si Si O O Si O O Si O Si O O Si Si O O Si O Si Si O Si Si O O O O O O O O O O O Si O O Si Si O O Hf Hf O O O Hf Hf O O O O Hf Hf O Hf O Hf Hf O O O O O O O Hf Hf O O O O O O O O O Hf Hf O O O Hf Hf O O Hf O Hf O O O O Hf O Hf Hf O Hf Hf O O O O O Hf O Hf O O O O W O O O O O O W Ho Ho O O O O O Ho O O O W Ho O O W O", "tags": "00001100111011010101000000110000100001011011001110101111010001100100101011122122111212212221211121221111211112211212122221222111222112221212122111111111111111111111111111", "positions_angstrom": [[2.664, 7.051, 7.556], [5.564, 3.476, 8.027], [6.219, 0.589, 7.057], [2.446, 10.055, 8.967], [4.212, 4.231, 11.856], [9.714, 10.447, 9.474], [6.163, 3.412, 6.527], [1.375, 8.033, 5.523], [7.141, 9.709, 13.176], [6.641, 6.602, 10.116], [10.479, 7.757, 12.468], [8.824, 4.387, 7.345], [5.477, 8.478, 11.588], [4.758, 1.686, 13.435], [7.292, 1.156, 8.169], [0.889, 5.835, 10.83], [5.41, 6.345, 6.033], [4.037, 7.132, 9.889], [6.736, 7.254, 5.724], [10.223, 3.741, 11.943], [0.376, 8.959, 7.774], [8.032, 5.595, 8.025], [9.531, 3.603, 8.585], [0.558, 3.048, 8.607], [3.46, 4.846, 8.606], [6.916, 9.828, 6.323], [0.23, 5.764, 13.922], [5.155, 0.613, 12.292], [0.179, 8.973, 6.176], [4.008, 6.889, 5.339], [3.392, 2.081, 8.627], [5.607, 4.732, 5.709], [1.105, 4.281, 11.265], [7.649, 8.38, 6.515], [3.836, 6.4, 8.483], [9.908, 4.815, 6.204], [5.872, 1.86, 6.06], [2.521, 2.423, 15.218], [5.21, 6.528, 7.632], [0.875, 8.493, 10.256], [9.065, 2.568, 11.957], [7.77, 8.082, 8.125], [5.288, 7.008, 10.925], [9.184, 7.004, 10.109], [9.162, 8.438, 5.877], [3.307, 0.58, 8.005], [7.906, 6.808, 9.12], [8.578, 2.019, 10.5], [7.828, 2.946, 12.882], [0.934, 4.253, 6.099], [2.566, 4.23, 12.018], [4.21, 3.451, 8.891], [8.193, 0.698, 9.601], [5.243, 8.008, 15.563], [0.726, 9.662, 9.157], [6.262, 9.907, 11.87], [0.987, 2.714, 5.477], [4.598, 3.502, 10.467], [1.383, 4.032, 7.628], [1.86, 5.415, 5.465], [4.829, 0.07, 7.753], [1.242, 3.191, 10.043], [9.915, 1.284, 12.681], [2.594, 0.757, 6.55], [7.766, 3.491, 6.545], [1.236, 1.442, 15.521], [0.278, 0.039, 5.67], [2.464, 6.873, 5.936], [7.13, 10.325, 10.526], [0.528, 1.597, 7.859], [0.079, 7.249, 10.913], [1.073, 1.298, 6.329], [9.829, 2.954, 14.698], [4.904, 3.267, 13.012], [0.409, 3.485, 19.235], [2.398, 8.608, 24.24], [0.928, 8.611, 22.847], [0.962, 3.754, 17.273], [8.898, 8.619, 22.639], [2.4, 1.606, 24.24], [8.894, 8.59, 20.491], [5.604, 1.356, 14.875], [7.39, 2.999, 19.922], [1.252, 10.36, 24.661], [2.314, 6.906, 20.731], [2.399, 5.104, 24.238], [10.316, 3.358, 23.124], [2.503, 10.381, 20.724], [7.652, 5.11, 24.224], [3.697, 6.857, 24.61], [5.062, 6.859, 23.134], [6.126, 3.65, 18.629], [3.696, 10.358, 24.615], [10.248, 6.564, 16.211], [3.735, 10.482, 16.626], [7.76, 10.489, 19.998], [8.899, 1.609, 22.642], [10.103, 10.316, 20.917], [0.931, 5.107, 22.841], [5.06, 10.358, 23.137], [3.655, 5.277, 20.623], [6.698, 5.446, 17.766], [4.467, 8.546, 18.695], [1.859, 8.658, 18.835], [3.644, 8.612, 22.654], [2.092, 2.101, 19.453], [10.182, 7.12, 21.008], [4.576, 3.354, 20.984], [6.334, 10.384, 17.224], [6.174, 8.61, 22.841], [5.063, 3.358, 23.134], [0.848, 6.82, 19.325], [10.143, 3.167, 21.036], [6.176, 1.607, 22.848], [4.351, 4.582, 18.767], [10.317, 6.859, 23.123], [3.409, 8.567, 20.468], [8.949, 6.862, 24.592], [6.506, 10.357, 24.659], [7.651, 8.61, 24.226], [8.902, 5.111, 22.639], [8.788, 6.28, 17.532], [1.252, 3.359, 24.661], [8.947, 10.362, 24.602], [3.648, 1.606, 22.654], [4.25, 5.825, 16.477], [3.703, 1.525, 20.504], [0.2, 9.823, 14.278], [7.654, 1.608, 24.23], [10.314, 10.362, 23.127], [3.696, 3.354, 24.61], [6.161, 9.553, 19.226], [8.73, 1.683, 20.537], [6.176, 5.11, 22.84], [6.507, 3.362, 24.655], [1.254, 6.856, 24.655], [4.788, 6.866, 20.985], [8.947, 3.36, 24.595], [0.119, 4.565, 15.557], [3.648, 5.105, 22.654], [2.816, 4.598, 17.408], [0.93, 1.61, 22.845], [6.508, 6.861, 24.654], [5.011, 10.271, 20.806], [8.744, 4.542, 16.4], [5.032, 1.168, 16.816], [2.139, 3.993, 15.108], [4.89, 1.623, 18.666], [7.386, 7.574, 16.719], [3.211, 1.641, 13.966], [9.687, 7.994, 18.663], [6.539, 5.401, 14.884], [5.955, 6.411, 16.179], [3.131, 8.13, 16.822], [7.245, 9.372, 15.217], [9.898, 1.725, 18.87], [1.698, 7.962, 15.094], [8.619, 0.748, 15.315], [6.326, 2.738, 16.882], [9.915, 5.3, 18.905], [7.592, 3.216, 14.983], [3.59, 2.574, 16.486], [7.149, 7.991, 19.773], [1.96, 4.79, 19.508], [0.1, 7.543, 14.339], [0.958, 0.146, 19.245], [8.949, 8.111, 14.714], [2.027, 6.39, 17.555], [10.195, 0.987, 14.472], [4.855, 5.75, 11.917]]}, "structure_after_r2SCAN": {"cell_angstrom": [10.5, 10.5, 30.0], "elements": "O O Si O Si O Si O O O O Si O Si O O Si O O O O O O Si O O O O Si O O O Si Si Si O O Si O O Si O Si O O Si Si O O Si O Si Si O Si Si O O O O O O O O O O O Si O O Si Si O O Hf Hf O O O Hf Hf O O O O Hf Hf O Hf O Hf Hf O O O O O O O Hf Hf O O O O O O O O O Hf Hf O O O Hf Hf O O Hf O Hf O O O O Hf O Hf Hf O Hf Hf O O O O O Hf O Hf O O O O W O O O O O O W Ho Ho O O O O O Ho O O O W Ho O O W O", "tags": "00001100111011010101000000110000100001011011001110101111010001100100101011122122111212212221211121221111211112211212122221222111222112221212122111111111111111111111111111", "positions_angstrom": [[2.664, 7.051, 7.556], [5.564, 3.476, 8.027], [6.219, 0.589, 7.057], [2.446, 10.055, 8.967], [4.222, 4.182, 11.847], [9.762, 10.43, 9.465], [6.163, 3.412, 6.527], [1.375, 8.033, 5.523], [7.222, 9.772, 12.972], [6.641, 6.553, 10.096], [10.434, 7.621, 12.411], [8.824, 4.387, 7.345], [5.507, 8.416, 11.563], [4.695, 1.526, 13.186], [7.292, 1.156, 8.169], [0.885, 5.771, 10.76], [5.41, 6.345, 6.033], [4.035, 7.098, 9.904], [6.736, 7.254, 5.724], [10.248, 3.65, 11.899], [0.376, 8.959, 7.774], [8.032, 5.595, 8.025], [9.531, 3.603, 8.585], [0.558, 3.048, 8.607], [3.46, 4.846, 8.606], [6.916, 9.828, 6.323], [0.279, 5.552, 13.861], [5.169, 0.558, 11.993], [0.179, 8.973, 6.176], [4.008, 6.889, 5.339], [3.392, 2.081, 8.627], [5.607, 4.732, 5.709], [1.122, 4.235, 11.243], [7.649, 8.38, 6.515], [3.836, 6.4, 8.483], [9.908, 4.815, 6.204], [5.872, 1.86, 6.06], [2.442, 2.128, 14.89], [5.21, 6.528, 7.632], [0.896, 8.45, 10.244], [9.076, 2.501, 11.877], [7.77, 8.082, 8.125], [5.299, 6.946, 10.921], [9.188, 6.98, 10.065], [9.162, 8.438, 5.877], [3.307, 0.58, 8.005], [7.898, 6.798, 9.106], [8.579, 1.97, 10.428], [7.844, 2.888, 12.791], [0.934, 4.253, 6.099], [2.581, 4.21, 11.992], [4.21, 3.451, 8.891], [8.228, 0.65, 9.531], [5.348, 7.784, 15.249], [0.751, 9.636, 9.157], [6.293, 9.856, 11.697], [0.987, 2.714, 5.477], [4.616, 3.478, 10.454], [1.383, 4.032, 7.628], [1.86, 5.415, 5.465], [4.829, 0.07, 7.753], [1.275, 3.146, 10.026], [9.878, 1.146, 12.564], [2.594, 0.757, 6.55], [7.766, 3.491, 6.545], [1.203, 1.094, 15.178], [0.278, 0.039, 5.67], [2.464, 6.873, 5.936], [7.168, 10.202, 10.359], [0.528, 1.597, 7.859], [0.087, 7.189, 10.849], [1.073, 1.298, 6.329], [9.891, 2.812, 14.639], [4.886, 3.149, 12.968], [0.548, 2.942, 18.899], [2.598, 8.014, 23.83], [1.127, 8.017, 22.436], [1.056, 3.188, 16.967], [9.098, 8.025, 22.229], [2.6, 1.012, 23.829], [9.132, 8.046, 20.158], [5.42, 0.979, 14.607], [7.544, 2.365, 19.479], [1.452, 9.765, 24.25], [2.546, 6.393, 20.292], [2.599, 4.51, 23.827], [10.515, 2.763, 22.714], [2.707, 9.782, 20.29], [7.852, 4.516, 23.814], [3.897, 6.263, 24.2], [5.262, 6.264, 22.724], [6.207, 3.179, 18.34], [3.895, 9.763, 24.205], [9.979, 6.42, 16.059], [3.728, 10.039, 16.464], [7.934, 9.756, 19.523], [9.098, 1.014, 22.232], [10.306, 9.777, 20.532], [1.13, 4.513, 22.431], [5.259, 9.764, 22.726], [3.809, 4.741, 20.228], [6.683, 5.157, 17.539], [4.737, 7.782, 18.183], [2.153, 8.104, 18.375], [3.844, 8.018, 22.244], [2.217, 1.561, 19.182], [10.418, 6.546, 20.621], [4.792, 2.802, 20.551], [6.37, 10.065, 16.894], [6.374, 8.015, 22.43], [5.263, 2.763, 22.723], [1.052, 6.307, 18.927], [10.226, 2.568, 20.647], [6.376, 1.012, 22.437], [4.442, 4.144, 18.359], [10.517, 6.265, 22.712], [3.707, 8.029, 19.985], [9.149, 6.268, 24.182], [6.706, 9.762, 24.248], [7.851, 8.016, 23.815], [9.102, 4.516, 22.229], [8.694, 5.998, 17.58], [1.452, 2.764, 24.25], [9.147, 9.767, 24.192], [3.848, 1.011, 22.243], [4.266, 5.59, 16.195], [3.892, 0.941, 20.091], [-0.401, 9.58, 14.441], [7.853, 1.013, 23.82], [10.514, 9.767, 22.717], [3.896, 2.76, 24.199], [6.518, 8.672, 18.552], [8.866, 1.038, 20.093], [6.376, 4.516, 22.429], [6.707, 2.768, 24.245], [1.454, 6.262, 24.245], [5.015, 6.276, 20.567], [9.146, 2.766, 24.185], [0.157, 4.445, 15.592], [3.848, 4.51, 22.243], [2.914, 4.113, 17.012], [1.13, 1.016, 22.435], [6.708, 6.266, 24.243], [5.23, 9.597, 20.185], [8.77, 4.266, 16.37], [5.014, 0.755, 16.483], [2.156, 3.725, 14.871], [4.931, 1.321, 18.298], [7.302, 7.514, 16.78], [3.113, 1.439, 13.576], [10.015, 7.649, 18.366], [6.652, 5.268, 14.772], [5.958, 6.239, 16.029], [3.097, 7.67, 16.401], [7.384, 9.216, 14.921], [10.079, 1.139, 18.487], [1.46, 7.88, 14.97], [8.358, 0.86, 15.169], [6.274, 2.424, 16.538], [10.06, 4.846, 18.577], [7.647, 3.115, 14.891], [3.536, 2.154, 16.152], [7.595, 7.115, 19.278], [2.088, 4.297, 19.098], [-0.126, 7.282, 14.256], [1.145, -0.427, 18.854], [8.58, 7.552, 14.34], [1.848, 5.803, 16.946], [10.001, 0.868, 14.362], [4.877, 5.693, 11.922]]}, "notes_on_the_results": {"known_limit": "Where our DFT code holds a lanthanide's 4f shell in the core, it uses pslibrary's PAW files with an added f projector. That projector was set by agreement with VASP, so a repeat in VASP isn't wholly independent. "}, "run_times": ["melt and quench of 2 cells with the learned potential PET-MAD, 64 runs (170 atoms): 2,266 to 6,085 s each on 4 vCPUs (AMD EPYC, Intel Xeon).", "r²SCAN relaxation in our DFT code, 127 runs (170 atoms): 151 to 2,371 s each on 16 vCPUs (AMD EPYC, Intel Xeon).", "HSE06 single point in our DFT code, 4 runs (170 atoms): 523 to 592 s each on 16 vCPUs (AMD EPYC)."]}